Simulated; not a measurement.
{"formula": "TaRuPt2", "space_group": "P4/mmm", "property": "relaxed structure and formation energy", "method": {"name": "r²SCAN", "program": "dft", "known_error": "On alloys and other crystals with few anions or none in our tests, it missed measured formation enthalpies by 0.05 eV per atom and volumes by 1.5% on average. Its competing phases and elements may have used any of our builds. Put on one zero, their energies agreed within 0.13 meV per atom in nine of ten, but about one magnetic run in fifty ended in another state."}, "notes": ["A learned potential took the relaxation's first steps, and DFT finished it. No distortion of lower symmetry was looked for, except any that an order of spins or orbitals brings, so the crystal may be unstable against one.", "The values with spin–orbit coupling rest on a further run, with no atom moved. All the others leave it out.", "The hull is built from a list of measured and predicted phases of these elements, in the same method. Most of those were relaxed by a learned potential and then loosely by DFT, which in a few left the potential's cell as it was.", "In our tests the cohesive energies of 22 transition metals missed by 0.4 eV per atom on average, and a compound carries its elements' errors in proportion.", "The states at the Fermi level are averaged over about 0.1 eV.", "The formation energy is relative to bcc Ta, hcp Ru and fcc Pt.", "Our list of phases has no other structure of this formula, so none was compared."], "structure": {"cell": {"a": 3.863, "c": 4.049}, "sites": [["Ta", "1a", 0, 0, 0], ["Ru", "1c", 0.5, 0.5, 0], ["Pt", "2e", 0, 0.5, 0.5]], "relaxed_in": "r²SCAN", "before_relaxation": {"source": "a calculated one from the Alexandria database", "space_group": "P4/mmm", "cell": {"a": 3.89, "c": 4.083}, "sites": [["Ta", "1a", 0, 0, 0], ["Ru", "1c", 0.5, 0.5, 0], ["Pt", "2e", 0, 0.5, 0.5]]}}, "values": {"formation_energy_eV_per_atom": -0.64, "energy_above_hull_meV_per_atom": 14, "cohesive_energy_eV_per_atom": 7.04, "band_gap_eV": 0.0, "states_at_fermi_level_per_eV_per_atom": 0.64, "unenhanced_sommerfeld_coefficient_mJ_per_K2_per_mol_of_atoms": 1.51, "density_g_per_cm3": 18.47, "volume_Å3_per_atom": 15.11, "magnetic_order": "none", "formation_energy_with_spin_orbit_eV_per_atom": -0.638, "band_gap_with_spin_orbit_eV": 0.0, "states_at_fermi_level_with_spin_orbit_per_eV_per_atom": 0.64, "dimensions_of_bonding": 3, "is_polar": false, "nearest_neighbours_Å": {"Pt–Pt": 2.73, "Ta–Ru": 2.73}, "neighbours": {"Ta": "4 Ru at 2.73 Å and 8 Pt at 2.80 Å [cuboctahedron]", "Ru": "4 Ta at 2.73 Å and 8 Pt at 2.80 Å [cuboctahedron]", "Pt": "4 Pt at 2.73 Å, 4 Ta at 2.80 Å and 4 Ru at 2.80 Å [cuboctahedron]"}, "shortest_distances_of_other_pairs_Å": {"Ta–Ta": 3.86, "Ru–Ru": 3.86}, "lowest_mixture_of_other_formulas": [{"formula": "Ta2Ru3Pt3", "space_group": "Pmmm", "share_of_atoms": 0.667, "formation_energy_eV_per_atom": -0.596, "structure_is_from": "Alexandria"}, {"formula": "TaPt3", "space_group": "P2_1/m", "share_of_atoms": 0.333, "formation_energy_eV_per_atom": -0.769, "structure_is_from": "the Materials Project"}], "energy_above_that_mixture_meV_per_atom": 14}, "notes_on_the_results": {"notes": ["No lower state came from starting with parallel or opposed spins."]}, "run_times": {"relaxation_and_ground_state": ["The learned potential PET-MAD, first guess at the structure, which DFT may not use (4 atoms): 12 s on 4 vCPUs (AMD EPYC).", "r²SCAN single point, 11 runs: from 6 s (4 atoms, 588 k-points, light settings) to 21 s (8 atoms, 384 k-points, spin-polarised, light settings) on 4 vCPUs (AMD EPYC), summing to 1.8 min.", "r²SCAN relaxation (4 atoms, 588 k-points, 5 steps): 8 s on 4 vCPUs (AMD EPYC).", "r²SCAN relaxation (4 atoms, 3,528 k-points, 4 steps): 11 s on 16 vCPUs (AMD EPYC).", "r²SCAN single point with band energies (4 atoms, 686 k-points, bands at 307 k-points): 13 s on 4 vCPUs (AMD EPYC).", "r²SCAN single point with density of states (4 atoms, 2,662 k-points): 18 s on 4 vCPUs (AMD EPYC).", "r²SCAN+SOC single point with density of states (4 atoms, 2,662 k-points): 25 s on 16 vCPUs (AMD EPYC).", "Together these used 20 vCPU-minutes."]}}